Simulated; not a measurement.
{"formula": "Ti2V2Ga3", "space_group": "Cmmm", "property": "a calculation that gave no result", "of": {"calculation": "magnetocrystalline anisotropy", "settings": {"functional": "r2SCAN", "self-consistent": false}}, "method": {"name": "magnetocrystalline anisotropy, for the crystal as relaxed in r²SCAN", "program": "dft"}, "caution": "The crystal's structure or ground state is in some doubt; see the notes after the results.", "structure": {"cell": {"a": 4.158, "b": 18.566, "c": 2.661}, "sites": [["Ti", "4i", 0, 0.0733, 0], ["V", "4i", 0, 0.2139, 0], ["Ga", "2c", 0.5, 0, 0.5], ["Ga", "4j", 0, 0.3457, 0.5]], "relaxed_in": "r²SCAN", "starting_structure": "a calculated one from the Alexandria database"}, "ground_state": {"method": "r²SCAN", "program": "dft", "energy_above_hull_meV_per_atom": 96, "magnetic_order": "ferromagnetic", "kind_of_order_is_decided_in_this_method": false}, "notes_on_the_results": {"notes": ["The anisotropy is not settled, since the spins' response to spin–orbit coupling could not be solved.", "The remaining notes are on the crystal's structure and ground state.", "The magnetic order is undecided, since the lowest states are too close to rank with confidence. DFT often gives a metal weak moments that the real one lacks, so this one's may not be real."]}, "run_times": {"this_calculation": ["r²SCAN single point with force-theorem magnetic anisotropy, stopped by an error (7 atoms, 400 k-points, spin-polarised): 33 s on 16 vCPUs (AMD EPYC)."]}}